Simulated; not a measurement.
{"formula": "Cs2NaLiSe2", "space_group": "Ibam", "property": "effective masses", "method": {"name": "r²SCAN+rVV10 without spin–orbit coupling or phonons, as the bare bands' conductivity masses, averaged over each edge's carriers at 300 K", "program": "The DFT code and BoltzTraP2 26.3.1", "known_error": "In our tests against HSE06 with spin–orbit coupling, r²SCAN's mean masses were 8% off for the electrons of 12 semiconductors and 13% off for the holes of nine, which were mostly too light."}, "notes": ["A carrier's mass is the harmonic mean over directions.", "The distance to the next band is the least at one k-point, among the states within 0.1 eV of the edge.", "Coordinates of k are in the reciprocal axes of the conventional cell.", "The remaining notes are on the crystal's structure and ground state.", "The gap in r²SCAN+rVV10 is typically 20 to 30% too narrow, by our tests."], "values": {"electron_mass_mₑ": 0.7, "electron_masses_by_direction_mₑ": {"along a": 0.5, "along c": 0.5, "along b": 3.9}, "electron_density_of_states_mass_mₑ": 0.94, "effective_density_of_conduction_states_at_300_K_per_cm3": 2.3e+19, "conduction_bottom_at": "Γ", "distance_to_the_next_conduction_band_eV": 0.1, "hole_mass_mₑ": 1.7, "hole_masses_by_direction_mₑ": {"along c": 1.3, "along a": 1.4, "along b": 4.0}, "hole_density_of_states_mass_mₑ": 2.6, "effective_density_of_valence_states_at_300_K_per_cm3": 1.1e+20, "valence_top_at": "zone-boundary point k = (0, 1, 0)", "distance_to_the_next_valence_band_eV": 0.0}, "structure": {"cell": {"a": 6.83, "b": 15.809, "c": 6.791}, "sites": [["Cs", "8j", 0.2535, 0.3261, 0], ["Na", "4a", 0, 0, 0.25], ["Li", "4b", 0.5, 0, 0.25], ["Se", "8j", 0.2297, 0.5905, 0]], "relaxed_in": "r²SCAN+rVV10", "starting_structure": "a calculated one from the Alexandria database"}, "ground_state": {"method": "r²SCAN+rVV10", "program": "dft", "energy_above_hull_meV_per_atom": 9, "magnetic_order": "none"}, "run_times": {"this_property": ["r²SCAN+rVV10 single point with band energies, 6 runs (12 atoms, 32 k-points): from 12 s (bands at 59 k-points) to 42 s (bands at 198 k-points) on 16 vCPUs, summing to 2.3 min.", "r²SCAN+rVV10 single point with band energies (12 atoms, 32 k-points, bands at 1 k-point): 11 s on 4 vCPUs (Intel Xeon).", "BoltzTraP2, band interpolation and Boltzmann transport (12 atoms, 7 bands, 517 irreducible k-points): 10 s on 4 vCPUs (AMD EPYC).", "Together these used 38 vCPU-minutes."]}}